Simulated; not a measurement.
{"formula": "Rb3PrEr2S6", "space_group": "C2/m", "property": "electric field gradients and quadrupole couplings", "method": {"name": "r²SCAN+rVV10", "program": "our DFT code", "known_error": "In our tests on 74 crystals, 83 quadrupole couplings of various elements lay typically 10% from the measured ones, and within 25% four times in five, though small ones can be far off."}, "notes": ["The gradients are for atoms at rest. Vzz is the tensor's principal value of largest size. A coupling is the size of eQVzz/h, for the isotope's tabulated quadrupole moment Q (Stone, IAEA, INDC(NDS)-0833, 2021). A site's number counts its element's sites in the structure's order.", "Any hyperfine field from the 4f moments of Pr and Er is left out.", "The remaining notes are on the crystal's structure and ground state.", "Pr and Er are calculated as trivalent, with their 4f electrons held in the core, so those moments and levels are left out. Their PAW files are pslibrary's, regenerated with an added f projector that was set by agreement with VASP.", "The gap in r²SCAN+rVV10 is usually too narrow, but the 4f levels that are left out, above all Pr's and Tb's, can really lie inside a wide gap, and make the real one narrower still."], "structure": {"cell": {"a": 7.06, "b": 12.228, "c": 7.973, "beta": 107.2}, "sites": [["Rb", "2a", 0, 0, 0], ["Rb", "4g", 0, 0.3359, 0], ["Pr", "2d", 0, 0.5, 0.5], ["Er", "4h", 0, 0.1669, 0.5], ["S", "4i", 0.2182, 0, 0.6943], ["S", "8j", 0.2385, 0.3267, 0.6953]], "relaxed_in": "r²SCAN+rVV10", "starting_structure": "a calculated one from the Alexandria database"}, "values": {"sites": {"Rb1": {"Vzz_1e21_V_per_m2": -6.84, "asymmetry": 0.05, "Vzz_axis": "at 36° to its shortest bond (to S)", "isotope": "87Rb", "quadrupole_coupling_size_MHz": 22.1, "highest_NQR_line_MHz": 11.0}, "Rb2": {"Vzz_1e21_V_per_m2": -6.65, "asymmetry": 0.01, "Vzz_axis": "at 42° to its shortest bond (to S)", "isotope": "87Rb", "quadrupole_coupling_size_MHz": 21.5, "highest_NQR_line_MHz": 10.7}, "Pr": {"Vzz_1e21_V_per_m2": null}, "Er": {"Vzz_1e21_V_per_m2": null}, "S1": {"Vzz_1e21_V_per_m2": -0.65, "asymmetry": 0.46, "isotope": "33S", "quadrupole_coupling_size_MHz": 1.09, "highest_NQR_line_MHz": 0.565}, "S2": {"Vzz_1e21_V_per_m2": -0.64, "asymmetry": 0.36, "isotope": "33S", "quadrupole_coupling_size_MHz": 1.08, "highest_NQR_line_MHz": 0.55}}}, "ground_state": {"method": "r²SCAN+rVV10", "program": "our DFT code", "energy_above_hull_meV_per_atom": 8, "magnetic_order_without_4f_moments": "none"}, "notes_on_the_results": {"notes": ["In 10²¹ V/m², Vzz comes out as +6.38 (asymmetry 0.04) at Pr and +3.48 (asymmetry 0.05) at Er. That isn't given as a value, since the 4f electrons are frozen as a round shell, which leaves out their own gradient."]}, "run_times": {"this_property": ["Our DFT code, r²SCAN+rVV10 single point with electric field gradients (12 atoms, 108 k-points): 6 s on 16 vCPUs (AMD EPYC)."]}}